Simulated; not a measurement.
{"film": "silicon-rich hydrogenated amorphous silicon nitride (SiN:H) with 13% H", "guest": "Fe", "method": "Plane-wave PAW DFT in our DFT code, at Γ, in fixed periodic cells with one added atom of the guest. Many starts were proposed by a learned potential, and r²SCAN found every structure here, with a cutoff of 330 eV, coarse grids and a held total spin. Energies are single points at those structures, with a free spin and the program's search for lower electronic states, in r²SCAN, r²SCAN+rVV10 and PBEsol at 570 eV, and in HSE06 and DD-PBE0 at 510 eV. (The cutoffs are smooth, and the program's warnings quote their upper ends, 10% higher.) Another method may prefer another site, spin or path than r²SCAN's. DD-PBE0 is PBE0 with 1/ε∞ of exact exchange, here 0.25. A full shell with a wide gap was tested for a magnetic state only in r²SCAN. There is no spin–orbit coupling, and no thermal or zero-point term. A cell's highest filled and lowest empty Kohn–Sham levels are given where they lie at the guest, shifted for its images, which can put them outside the gap.", "cells": "The film is modelled by 5 periodic cells, with no surface, which were chosen from 12 for a low energy and a wide gap. Each was built from chosen groups, with no dangling bond, by Wooten, Winer and Weaire's bond switching on our own rough springs, at a chosen 2.6 g/cm³, so its chemistry is assumed, and a deposited film has more defects. The learned potential PET-MAD-S 1.6 then relaxed each, with or without a brief anneal, and kept whichever of 50 or more local disturbances lowered it, and r²SCAN+rVV10 relaxed it to zero stress. This record uses 2 of them.", "check_against_measurements": "We found no measured energy of solution or charge level to check these against. Ten ions' bonds in silica, two silicate glasses and As₂Se₃ were a mean of 3.7% from those in X-ray absorption, and mostly too long, which missed our mark of 3%. The measured ions have compensating charges nearby, which these lack, and six are in a glass of another composition.", "known_errors": "Cells scatter by a median 0.14 eV, and in 10 trials another seed's first search moved the stablest energy by a mean of 0.15 eV (each about 6% of a typical one), and at worst by 0.65 eV. In cells four times as large, 9 energies at charge +1 moved by a mean of 0.02 eV (about 1%), 16 at +2 by 0.10 eV (2%), and 10 at higher charges by 0.25 eV (5%), and at worst by 0.53 eV. About a tenth of charged sites have a potential that is centred away from the guest, and can be further off. VASP's r²SCAN, at the same structures, differed from 21 energies of solution by a mean of 0.04 eV (1.5%). A search twice as hard found a site over 0.1 eV lower for 16 of 81 charges, and ended that much higher for 3. Real films have rarer and deeper sites, and other defects, than a few small cells do, and their density may differ.", "film_alone": {"atoms_in_a_cell": {"Si": 52, "N": 56, "H": 16}, "density_g_per_cm3": 2.63, "r²SCAN_permittivity_at_Γ_as_a_median_of_three_cells": {"static": 7.06, "optical": 4.07}, "gap_at_Γ_eV": {"r²SCAN": 2.62, "r²SCAN+rVV10": 2.59, "PBEsol": 2.21, "HSE06": 3.29, "DD-PBE0": 4.03}, "flaws_summed_over_these_cells": {"Si with 3 bonds": 2}}, "definitions": "An energy of solution is that of moving one atom from its own crystal (ferromagnetic bcc Fe, relaxed in each semilocal method on a dense mesh), or from the vacuum, to the lowest site found in a cell. Any electrons go to or from the middle of that method's gap. A real contact sets another Fermi level, and each eV higher adds the charge × 1 eV, so a negative energy needn't mean that the metal dissolves. A charge is the whole cell's, and needn't be the guest's oxidation state. Its images are corrected by Kumagai and Oba's scheme. Charges from −1 to +3 were tried. A learned potential relaxed over 100 starts in a cell, in its voids and its bonds, and at each charge r²SCAN relaxed the lowest few and some others. In cell 1 r²SCAN also started from low sites found there for Cu. The guest replaces no atom, so a slow reaction with the film could end lower. A charge has values only if r²SCAN leaves no loose electron, hole or spin in the film in at least half of the cells, though the film's own bonds may take up or give a pair of electrons. A level under 0 or over the gap lies in a band. Two of the film's atoms count as bonded up to 0.33 Å over their covalent radii's sum, unless both are Si, Ge, B or P and they share two or more N, O or C neighbours. A bond is listed as broken or made only if their distance also changes by over 0.5 Å, and a metal's contacts with metals, Si or Ge aren't listed.", "stablest_charge_at_mid-gap": {"r²SCAN": "0", "r²SCAN+rVV10": "0", "PBEsol": "0", "HSE06": "0", "DD-PBE0": "0"}, "its_mean_energy_of_solution_eV": {"from_its_crystal": {"r²SCAN": 1.08, "r²SCAN+rVV10": 1.02, "PBEsol": 1.04}, "from_the_free_atom": {"r²SCAN": -3.55, "r²SCAN+rVV10": -3.87, "PBEsol": -4.62, "HSE06": -2.31, "DD-PBE0": -2.33}}, "references'_moments_μB": {"the_free_atom": 4.0, "an_atom_of_its_crystal": {"r²SCAN": 2.6, "r²SCAN+rVV10": 2.6, "PBEsol": 2.1}}, "mean_charge_levels_over_the_valence_edge_eV": {"r²SCAN": {"+2/+1": 0.12, "+1/0": 0.46, "0/−1": 1.68}, "r²SCAN+rVV10": {"+2/+1": 0.12, "+1/0": 0.44, "0/−1": 1.67}, "PBEsol": {"+2/+1": 0.02, "+1/0": 0.49, "0/−1": 1.5}, "HSE06": {"+2/+1": 0.63, "+1/0": 1.08, "0/−1": 2.2}, "DD-PBE0": {"+2/+1": 0.99, "+1/0": 1.45, "0/−1": 2.58}}, "methods_agree_on": {"the_stablest_charge": true, "the_sign_from_its_crystal": true, "the_sign_from_the_free_atom": true}, "by_charge": {"−1": {"mean_from_its_crystal_eV": {"r²SCAN": 1.45, "r²SCAN+rVV10": 1.39, "PBEsol": 1.43}, "mean_from_the_free_atom_eV": {"r²SCAN": -3.18, "r²SCAN+rVV10": -3.49, "PBEsol": -4.22, "HSE06": -1.75, "DD-PBE0": -1.77}, "r²SCAN_lowest_sites": {"cell 1": {"from_its_crystal_eV": 2.09, "charge_correction_in_that_eV": 0.2, "film's_bonds_changed": {"broken": {"Si–N": 2}, "made": {"Si–N": 1}}, "neighbours_Å": "N 1.94, Si 2.20, Si 2.47", "cell's_moment_μB": 3.0, "guest's_Hirshfeld_moment_μB": 2.8, "highest_filled_level": {"over_the_film's_valence_edge_eV": 1.5, "share_on_the_guest": 0.56}, "atoms_within_3.6_Å_of_the_guest_xyz": "N -0.02 -1.26 -1.47; Si -1.17 -0.49 1.80; H 1.50 1.46 1.30; Si -2.45 0.37 -0.02; H 2.38 -0.63 -0.67; Si -0.25 -2.78 -0.74; N 1.21 -2.81 0.28; Si -0.03 -0.66 -3.03; Si -1.88 2.53 -0.52; N -1.14 2.88 1.02; Si 2.60 -2.06 -0.44; H 3.06 1.07 -0.88; N -0.33 1.11 -3.22; N -3.20 -0.54 -1.27; Si -0.44 2.60 -2.30; N -1.98 0.64 2.82; N -1.81 -3.03 0.12"}, "cell 2": {"from_its_crystal_eV": 0.81, "charge_correction_in_that_eV": 0.22, "film's_bonds_changed": {"broken": {"Si–Si": 1, "Si–N": 1}}, "neighbours_Å": "H 1.61, N 1.98, Si 2.13, Si 2.30, Si 2.30, Si 2.37", "cell's_moment_μB": 1.0, "guest's_Hirshfeld_moment_μB": 1.06, "highest_filled_level": {"over_the_film's_valence_edge_eV": 1.26, "share_on_the_guest": 0.42}, "lowest_empty_level": {"over_the_film's_valence_edge_eV": 2.52, "share_on_the_guest": 0.57}, "atoms_within_3.6_Å_of_the_guest_xyz": "H -1.12 0.27 -1.12; N 1.31 1.09 -1.01; Si 1.39 -1.35 0.89; Si -2.06 -0.93 -0.43; Si -1.02 -1.31 1.59; Si -0.62 1.57 1.56; Si 0.20 -1.98 -1.29; Si 1.87 2.17 0.16; Si 1.19 0.53 -2.61; H -1.48 2.44 0.68; N 0.30 -2.49 1.66; N 0.95 2.36 1.67; N 0.67 -1.16 -2.76; N -1.55 -2.35 -1.35"}}}, "0": {"mean_from_its_crystal_eV": {"r²SCAN": 1.08, "r²SCAN+rVV10": 1.02, "PBEsol": 1.04}, "mean_from_the_free_atom_eV": {"r²SCAN": -3.55, "r²SCAN+rVV10": -3.87, "PBEsol": -4.62, "HSE06": -2.31, "DD-PBE0": -2.33}, "r²SCAN_lowest_sites": {"cell 1": {"from_its_crystal_eV": 1.69, "film's_bonds_changed": {"broken": {"Si–N": 2}, "made": {"Si–N": 1}}, "neighbours_Å": "H 1.92, N 1.96, N 2.32, Si 2.33", "cell's_moment_μB": 4.0, "guest's_Hirshfeld_moment_μB": 3.41, "lowest_empty_level": {"over_the_film's_valence_edge_eV": 1.48, "share_on_the_guest": 0.72}}, "cell 2": {"from_its_crystal_eV": 0.47, "film's_bonds_changed": {"broken": {"Si–Si": 2, "Si–N": 1, "Si–H": 2}, "made": {"Si–H": 2}}, "cell's_moment_μB": 0, "highest_filled_level": {"over_the_film's_valence_edge_eV": 0.17, "share_on_the_guest": 0.39}, "lowest_empty_level": {"over_the_film's_valence_edge_eV": 1.92, "share_on_the_guest": 0.25}, "atoms_within_3.6_Å_of_the_guest_xyz": "H -0.82 1.39 0.11; N 1.52 1.00 -1.01; Si -0.55 -1.25 1.63; Si -1.73 -0.68 -1.07; Si -0.10 1.44 1.63; Si 1.81 -1.13 0.97; Si 0.45 -1.86 -1.38; N 0.70 -2.38 1.63; N -1.33 -2.29 -1.55; Si 2.16 2.21 0.00; Si 1.44 0.58 -2.68; N 1.27 2.43 1.54; H 2.37 -0.29 2.07; N 0.97 -1.11 -2.87; N -1.21 -1.10 3.21"}}}, "+1": {"mean_from_its_crystal_eV": {"r²SCAN": 1.92, "r²SCAN+rVV10": 1.87, "PBEsol": 1.66}, "mean_from_the_free_atom_eV": {"r²SCAN": -2.7, "r²SCAN+rVV10": -3.01, "PBEsol": -4.0, "HSE06": -1.75, "DD-PBE0": -1.77}, "r²SCAN_lowest_sites": {"cell 1": {"from_its_crystal_eV": 2.22, "charge_correction_in_that_eV": 0.25, "film's_bonds_changed": "none", "neighbours_Å": "H 1.79, N 2.22, Si 2.41, N 2.55", "cell's_moment_μB": 3.0, "guest's_Hirshfeld_moment_μB": 2.86, "lowest_empty_level": {"over_the_film's_valence_edge_eV": 1.22, "share_on_the_guest": 0.82}, "atoms_within_3.6_Å_of_the_guest_xyz": "H 0.15 -1.79 0.07; N -0.40 2.04 -0.78; Si 0.86 -1.56 1.51; Si 0.70 0.96 2.10; N -2.44 0.64 0.34; Si -1.99 2.30 0.00; Si -2.28 0.01 2.05; N -0.81 0.52 2.96; Si 0.96 2.97 -0.11; N 0.68 2.70 1.58; N -2.23 -1.67 1.63; N -2.19 -0.89 -2.35; Si -3.19 -0.41 -0.91; N 2.39 2.33 -0.99; Si -0.49 2.43 -2.51; N 2.48 -2.10 1.46; N -0.52 1.00 -3.41"}, "cell 2": {"charge_correction_in_that_eV": 0.24, "film's_bonds_changed": {"broken": {"Si–N": 1, "Si–H": 1}, "made": {"Si–Si": 1, "N–H": 1}}, "neighbours_Å": "H 1.61, H 1.72, N 2.12, Si 2.16, Si 2.63, Si 2.71", "cell's_moment_μB": 1.0, "guest's_Hirshfeld_moment_μB": 0.84, "highest_filled_level": {"over_the_film's_valence_edge_eV": -0.03, "share_on_the_guest": 0.37}, "lowest_empty_level": {"over_the_film's_valence_edge_eV": 1.2, "share_on_the_guest": 0.35}, "atoms_within_3.6_Å_of_the_guest_xyz": "H -0.63 0.07 -1.48; H -0.72 1.52 0.34; Si -1.61 -1.05 -0.83; N 1.64 0.95 -0.96; Si -0.22 -1.33 1.68; Si 0.02 1.30 1.75; H 1.34 1.92 -1.06; Si 2.11 -1.44 0.62; Si 0.84 -2.23 -1.29; Si 2.54 0.92 0.63; N -0.97 -2.57 -1.31; N 1.61 1.96 1.73; N 1.01 -2.51 1.58; Si 1.68 0.30 -2.67; N 1.19 -1.37 -2.76; N -3.21 -0.50 -1.17; H -3.12 1.50 0.58"}}}, "+2": {"mean_from_its_crystal_eV": {"r²SCAN": 3.11, "r²SCAN+rVV10": 3.04, "PBEsol": 2.74}, "mean_from_the_free_atom_eV": {"r²SCAN": -1.51, "r²SCAN+rVV10": -1.85, "PBEsol": -2.92, "HSE06": -0.73, "DD-PBE0": -0.75}, "r²SCAN_lowest_sites": {"cell 1": {"from_its_crystal_eV": 3.41, "charge_correction_in_that_eV": 0.97, "film's_bonds_changed": "none", "neighbours_Å": "H 1.81, N 2.13, N 2.19, N 2.26, N 2.53", "cell's_moment_μB": 4.0, "guest's_Hirshfeld_moment_μB": 3.52, "lowest_empty_level": {"over_the_film's_valence_edge_eV": -0.3, "share_on_the_guest": 0.84}, "atoms_within_3.6_Å_of_the_guest_xyz": "H 0.83 -1.11 -1.17; N -2.07 0.06 -0.49; N -0.41 -0.43 2.11; N 0.96 2.03 0.29; H 1.24 0.87 -1.96; N 2.12 -0.24 1.37; Si 1.09 -1.30 2.30; Si -2.11 1.79 -0.87; Si -0.67 2.77 0.59; Si 2.10 1.50 1.58; Si 1.63 2.19 -1.37; Si 0.89 -2.65 -1.38; H 2.96 -0.66 0.97; Si -0.33 1.15 3.03; N 1.10 -2.81 1.48; Si -2.70 -0.92 -1.80; N -1.29 2.27 2.17; N -0.55 -3.30 -0.76; Si -1.77 -1.51 2.52; N -1.32 2.29 -2.28; Si -3.44 0.14 0.71"}, "cell 2": {"from_its_crystal_eV": 2.82, "charge_correction_in_that_eV": 0.95, "film's_bonds_changed": {"broken": {"Si–N": 1, "Si–H": 1}, "made": {"Si–Si": 1, "N–H": 1}}, "neighbours_Å": "H 1.59, H 1.61, N 2.09, Si 2.17, Si 2.52, Si 2.54", "cell's_moment_μB": 0, "lowest_empty_level": {"over_the_film's_valence_edge_eV": 0.26, "share_on_the_guest": 0.39}, "atoms_within_3.6_Å_of_the_guest_xyz": "H -0.66 0.16 -1.44; H -0.77 1.38 0.27; N 1.55 1.04 -0.93; Si -1.72 -0.94 -0.84; Si -0.34 -1.27 1.73; Si -0.04 1.34 1.77; Si 2.03 -1.28 0.78; H 1.19 2.00 -1.02; Si 0.65 -2.08 -1.30; Si 2.49 1.07 0.63; N -1.13 -2.45 -1.35; N 0.93 -2.39 1.64; N 1.50 2.07 1.72; Si 1.60 0.42 -2.68; N 1.10 -1.24 -2.75; N -3.29 -0.33 -1.14"}}}}, "charges_with_no_value": {"+3": "In r²SCAN a hole lies in the film, or in a new bond between its anions, in most or all of the cells."}, "doubts": ["Some of these results are doubtful; see the notes after them."], "notes_on_the_results": {"doubts": ["At charge −1, the cells' sites rank quite differently in PBEsol, HSE06 and DD-PBE0 than in r²SCAN, so the mean there is probably too high, and its levels unsure.", "At charge 0, the cells' sites rank quite differently in PBEsol, HSE06 and DD-PBE0 than in r²SCAN, so the mean there is probably too high, and its levels unsure.", "At charge +1 in cell 2, the film ends 0.54 eV lower in r²SCAN once the guest is taken out again, and that gain isn't counted.", "At charge +1, the cells' sites rank quite differently in PBEsol, HSE06 and DD-PBE0 than in r²SCAN, so the mean there is probably too high, and its levels unsure.", "At charge +2 in cell 2, the film ends 0.54 eV lower in r²SCAN once the guest is taken out again, and that gain isn't counted.", "At charge +2, the cells' sites rank quite differently in PBEsol, HSE06 and DD-PBE0 than in r²SCAN, so the mean there is probably too high, and its levels unsure."]}, "run_times": ["the guest's starting places, by geometry alone, 2 runs: 9 to 11 s each on 4 vCPUs (AMD EPYC 9755).", "relaxations with a learned potential, and not DFT, 20 runs (125 atoms): 7 to 25 s each on one shared H100.", "relaxations at each charge, in r²SCAN at the searches' cutoff, in our DFT code, 2 runs (125 atoms): 314 to 328 s each on one H100.", "relaxations at each charge, in r²SCAN at the searches' cutoff, in our DFT code, 5 runs (125 atoms): 500 to 977 s each on 4 vCPUs (AMD EPYC 9755).", "single points in r²SCAN, then r²SCAN+rVV10, then PBEsol, with the search for lower states, in our DFT code, 10 runs (124 to 125 atoms): 68 to 359 s each on 8 vCPUs (AMD EPYC, AMD EPYC 9755, Intel Xeon).", "single points in HSE06, then DD-PBE0, with the search for lower states, in our DFT code, 2 runs (124 atoms): 13 to 14 s each on one H200.", "relaxations of the film with the guest taken out, in r²SCAN at the searches' cutoff, in our DFT code, 2 runs (124 atoms): 299 to 340 s each on 4 vCPUs (AMD EPYC 9755).", "single points in r²SCAN, with the search for lower states, in our DFT code, 2 runs (124 atoms): 85 to 106 s each on 8 vCPUs (AMD EPYC 9755).", "single points in HSE06, then DD-PBE0, with the search for lower states, in our DFT code, 8 runs (125 atoms): 30 to 48 s each on one H100.", "the free atom in r²SCAN, in our DFT code (1 atoms): 56 s on 8 vCPUs (AMD EPYC).", "the free atom in r²SCAN+rVV10, in our DFT code (1 atoms): 90 s on 8 vCPUs (AMD EPYC).", "the free atom in PBEsol, in our DFT code (1 atoms): 75 s on 8 vCPUs (AMD EPYC).", "the free atom in HSE06, in our DFT code (1 atoms): 60 s on 8 vCPUs (AMD EPYC).", "the free atom in DD-PBE0, in our DFT code (1 atoms): 84 s on 8 vCPUs (Intel Xeon).", "the guest's own crystal, relaxed in r²SCAN, in our DFT code (1 atoms): 8 s on 8 vCPUs (AMD EPYC).", "the guest's own crystal, relaxed in r²SCAN+rVV10, in our DFT code (1 atoms): 10 s on 8 vCPUs (AMD EPYC).", "the guest's own crystal, relaxed in PBEsol, in our DFT code (1 atoms): 7 s on 8 vCPUs (AMD EPYC)."]}